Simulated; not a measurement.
{"formula": "K4U5O15(TeO3)2", "space_group": "P-1", "property": "refractive index and optical absorption", "method": {"name": "r²SCAN with spin–orbit coupling, by independent particles, with the shift that would give HSE06's gap without the coupling, and without excitons, local fields or phonons", "program": "dft", "known_error": "In our tests it missed 15 measured gaps of compounds of Tl, Pb or Bi by 0.4 eV on average, mostly too low, and eight refractive indices were 4% too high."}, "notes": ["Each transition is smeared by 0.1 eV, which limits how well an onset is placed.", "The onsets share the error of HSE06's gap.", "The remaining notes are on the crystal's structure and ground state.", "Where empty 5f levels set the gap, that in r²SCAN can be far narrower than a hybrid functional's, and we haven't tested it against measurement.", "With spin–orbit coupling a gap in r²SCAN is usually too narrow, so it needn't be nearer the real one than the gap without."], "caution": "Some of these results are doubtful; see the notes after them.", "values": {"refractive_index_at_long_wavelengths": 1.88, "electronic_permittivity": 3.55, "refractive_index_at_589_nm": 1.93, "refractive_index_at_589_nm_by_polarisation": {"at 38° from b": 1.9, "at 52° from b": 1.93, "at 32° from a": 1.97}, "birefringence_at_long_wavelengths": 0.077, "birefringence_at_589_nm": 0.071, "abbe_number": 24, "onset_of_direct_absorption_at_1_per_μm_eV": 3.52, "onset_above_band_gap_eV": 0.11, "onset_of_direct_absorption_at_10_per_μm_eV": 4.28, "direct_absorption_at_589_nm_per_μm": 0, "efficiency_of_an_ideal_solar_cell_0.5_μm_thick_by_direct_absorption_percent": 1.1}, "structure": {"cell": {"a": 6.952, "b": 7.137, "c": 11.455, "alpha": 99.78, "beta": 94.39, "gamma": 100.15}, "sites": [["K", "2i", 0.3017, 0.1604, 0.7332], ["K", "2i", 0.4379, 0.7059, 0.9157], ["U", "1a", 0, 0, 0], ["U", "2i", 0.126, 0.5696, 0.1803], ["U", "2i", 0.2241, 0.1242, 0.3153], ["Te", "2i", 0.3189, 0.6821, 0.4846], ["O", "1c", 0, 0.5, 0], ["O", "2i", 0.0089, 0.8707, 0.6235], ["O", "2i", 0.0832, 0.8755, 0.1625], ["O", "2i", 0.1164, 0.4738, 0.7649], ["O", "2i", 0.1319, 0.2468, 0.1514], ["O", "2i", 0.2367, 0.8249, 0.3738], ["O", "2i", 0.2477, 0.0089, 0.9513], ["O", "2i", 0.2926, 0.4715, 0.3571], ["O", "2i", 0.3765, 0.6163, 0.1331], ["O", "2i", 0.4115, 0.2292, 0.5094], ["O", "2i", 0.468, 0.1231, 0.266]], "relaxed_in": "r²SCAN", "starting_structure": "a calculated one from the Materials Project"}, "ground_state": {"method": "r²SCAN", "program": "dft", "energy_above_hull_meV_per_atom": 0, "magnetic_order": "none"}, "notes_on_the_results": {"notes": ["Every transition is moved up by 1.72 eV, which without the coupling would make the least direct gap 3.80 eV, as in HSE06. The coupling narrows r²SCAN's least direct gap by 0.36 eV, to 1.73 eV, which the shift makes 3.45 eV. It narrows r²SCAN's band gap by 0.37 eV, and the same change turns the 3.78 eV in HSE06 into 3.41 eV.", "Some polarisation reaches 1 per μm at 3.47 eV, and at 4.60 eV all of them do, a spread of 1.13 eV. The first polarisation lies at 23° from c and the last at 22° from a, 87° apart.", "Up to 10 eV, the mean ε₂, smoothed by 0.1 eV, has peaks of 1.7 at 4.5 eV and 3.1 at 9.1 eV.", "Without the coupling, by the same functional and shift, absorption would reach 1 per μm at 3.84 eV, which is 0.06 eV above its band gap of 3.78 eV; the spread between polarisations would be 1.03 eV; the index at 589 nm would be 1.93; the Abbe number would be 25.3; a film's efficiency would be 0.2%.", "With an empty 5f shell, the real absorption can begin far under HSE06's gap. UO₃'s begins about 1 eV under it (Wei et al., Chem. Sci. 16, 6744, 2025), and uranyl salts absorb from 2.5 eV (Skrodzki et al., Sci. Rep. 8, 11629, 2018), though our HSE06 gives UO₂F₂ a gap of 5.0 eV. r²SCAN misplaces the f levels of uranium, so the transitions from or to them are unreliable.", "A uranyl group also absorbs light from about 2.5 eV (Skrodzki et al., 2018, Sci. Rep. 8, 11629), by an excitation within the group, which a band gap leaves out.", "The remaining notes are on the crystal's structure and ground state.", "The ground state's band edges weren't searched for again with spin–orbit coupling, so its gap with that may be too wide."]}, "run_times": {"this_property": ["r²SCAN single point (32 atoms, 18 k-points): 10 s on 16 vCPUs (AMD EPYC).", "HSE06 single point with band energies (32 atoms, 18 k-points, bands at 6 k-points): 5.8 min on 32 vCPUs (AMD EPYC).", "r²SCAN+SOC single point with band energies (32 atoms, 18 k-points, with a search for the band edges over many further k-points): 37 s on 16 vCPUs (AMD EPYC).", "r²SCAN+SOC single point with independent-particle optics (32 atoms, 18 k-points, 144-point k-mesh for the optics, 340 empty bands): 49 min on 32 vCPUs (AMD EPYC).", "r²SCAN single point with independent-particle optics, 2 runs (32 atoms, 302 bands): 56 s (36 k-points, 18-point k-mesh for the optics, k·p interpolation between the k-points) and 78 s (18 k-points, 144-point k-mesh for the optics) on 16 vCPUs (AMD EPYC).", "Together these used 30 vCPU-hours."]}}